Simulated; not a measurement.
{"formula": "Sr2In2O5", "space_group": "Ima2", "property": "infrared spectrum", "method": {"name": "r²SCAN, from the harmonic vibrations at Γ and the Born charges", "program": "dft", "known_error": "In our tests of r²SCAN on 200 measured infrared and Raman lines of 41 crystals, half of the frequencies were within 1.6% and nine in ten within 7%, soft ones worst, but no intensity was compared with a measurement."}, "notes": ["By symmetry, the optical modes are 12A2, seen in Raman spectra alone; and 13A1 + 12B1 + 14B2, seen in both Raman and infrared spectra.", "The lines are at their harmonic, transverse frequencies. Stability away from Γ wasn't calculated. Only some are described one by one, mostly the strongest. Intensities are areas, averaged over directions and for a mole of the formula as it's written. A relative one has the largest as 100, and is null where symmetry forbids the line. Brackets give the direction of the field that is absorbed. Only the main shares of the kinetic energy are given. A line with no motion named may still stretch bonds.", "The remaining notes are on the crystal's structure and ground state.", "The gap of an oxide of Zn, Cd, In or tetravalent Sn in r²SCAN is often half the real one."], "values": {"infrared_active_lines": 39, "strongest_line_cm-1": 272, "its_intensity_km_per_mol": 913, "total_intensity_km_per_mol": 5493, "highest_polar_longitudinal_frequency_cm-1": 658, "lines": [{"frequency_cm-1": 76, "symmetry": "B1 (∥ a)", "relative_intensity": 0, "raman_active": true, "kinetic_energy": "Sr 54%, O 46%"}, {"frequency_cm-1": 143, "symmetry": "A1 (∥ c)", "relative_intensity": 32, "raman_active": true, "kinetic_energy": "Sr 46%, In 32%, O 22%"}, {"frequency_cm-1": 235, "symmetry": "A1 (∥ c)", "relative_intensity": 42, "raman_active": true, "kinetic_energy": "O 83%"}, {"frequency_cm-1": 264, "symmetry": "B2 (∥ b)", "relative_intensity": 68, "raman_active": true, "kinetic_energy": "O 83%"}, {"frequency_cm-1": 272, "symmetry": "B1 (∥ a)", "relative_intensity": 100, "raman_active": true, "kinetic_energy": "O 73%, In 22%"}, {"frequency_cm-1": 308, "symmetry": "B2 (∥ b)", "relative_intensity": 37, "raman_active": true, "kinetic_energy": "O 93%"}, {"frequency_cm-1": 582, "symmetry": "A1 (∥ c)", "relative_intensity": 45, "raman_active": true, "kinetic_energy": "O 94%", "motion": "stretches In–O"}, {"frequency_cm-1": 594, "symmetry": "B1 (∥ a)", "relative_intensity": 64, "raman_active": true, "kinetic_energy": "O 90%", "motion": "stretches In–O"}, {"frequency_cm-1": 602, "symmetry": "B2 (∥ b)", "relative_intensity": 37, "raman_active": true, "kinetic_energy": "O 95%", "motion": "stretches In–O"}, {"frequency_cm-1": 688, "symmetry": "A2", "relative_intensity": null, "raman_active": true, "kinetic_energy": "O 99%", "motion": "stretches In–O"}], "all_absorbing_lines_cm-1": [76, 90, 100, 104, 112, 123, 124, 130, 138, 138, 143, 151, 163, 171, 174, 184, 201, 202, 206, 235, 244, 247, 264, 272, 292, 308, 312, 326, 358, 385, 386, 438, 508, 529, 582, 594, 602, 623, 635], "their_relative_intensities": [0, 2, 0, 1, 0, 0, 1, 0, 1, 1, 32, 0, 0, 15, 1, 2, 1, 8, 10, 42, 21, 28, 68, 100, 4, 37, 0, 5, 13, 0, 6, 0, 22, 32, 45, 64, 37, 3, 0]}, "structure": {"cell": {"a": 15.86, "b": 6.066, "c": 5.836}, "sites": [["Sr", "8c", 0.107, 0.0251, 0], ["In", "4a", 0, 0, 0.4864], ["In", "4b", 0.25, 0.5634, 0.028], ["O", "4b", 0.25, 0.6177, 0.3858], ["O", "8c", 0.0162, 0.7441, 0.2403], ["O", "8c", 0.1385, 0.0781, 0.4435]], "relaxed_in": "r²SCAN", "starting_structure": "a measured one from the Crystallography Open Database"}, "ground_state": {"method": "r²SCAN", "program": "dft", "energy_above_hull_meV_per_atom": 47, "magnetic_order": "none"}, "notes_on_the_results": {"notes": ["The Born charges, as means over directions and each element's atoms, are 2.43 for Sr, 3.07 for In and −2.20 for O."]}, "run_times": {"this_property": ["r²SCAN DFPT Γ-point phonons, permittivity and Born charges with their ground state (18 atoms, 120 k-points, 480-point k-mesh for the field's response in a reduced basis): 26 min on 16 vCPUs (Intel Xeon)."]}}